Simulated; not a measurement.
{"formula": "Cs2SnI4", "space_group": "I4/mmm", "property": "Mössbauer parameters", "of": {"nucleus": "119Sn"}, "method": {"name": "r²SCAN+rVV10", "program": "dft", "known_error": "In our tests its isomer shifts missed 27 measured ones by 0.12 mm/s on average, and its splittings were typically a quarter off, and too large for tin(II)."}, "notes": ["The parameters are for atoms at rest. Velocities are for the γ ray of 23.87 keV. The splitting has the sign of eQVzz, for the excited level's tabulated quadrupole moment Q of −132 mb (Stone, IAEA, INDC(NDS)-0833, 2021).", "The isomer shift is against CaSnO₃ or SnO₂, from the density at the nucleus by a straight line that is fitted to the measured shifts of 27 sites. How well it ranks similar crystals hasn't been tested.", "Spin–orbit coupling is left out, which can move the gradients at and beside Sn and I. In our tests it moved some heavy elements' by next to nothing, and Bi's in Bi₂Se₃ by over half.", "The remaining notes are on the crystal's structure and ground state.", "With spin–orbit coupling a gap in r²SCAN+rVV10 is usually too narrow, so it needn't be nearer the real one than the gap without."], "caution": "The crystal's structure or ground state is in some doubt; see the notes after the results.", "structure": {"cell": {"a": 6.101, "c": 19.106}, "sites": [["Cs", "4e", 0, 0, 0.3621], ["Sn", "2a", 0, 0, 0], ["I", "4c", 0, 0.5, 0], ["I", "4e", 0, 0, 0.1651]], "relaxed_in": "r²SCAN+rVV10", "starting_structure": "a calculated one from the Open Quantum Materials Database"}, "values": {"sites": {"Sn": {"isomer_shift_mm_per_s": 3.85, "quadrupole_splitting_mm_per_s": -0.14, "Vzz_1e21_V_per_m2": 1.74, "asymmetry": 0, "Vzz_axis": "along c (towards a neighbouring I)"}}}, "ground_state": {"method": "r²SCAN+rVV10", "program": "dft", "energy_above_hull_meV_per_atom": 32, "magnetic_order": "none"}, "notes_on_the_results": {"notes": ["By Löwdin's projections, Sn's valence shell holds 1.91 s and 1.78 p electrons, of which the p orbital along the axis of Vzz holds 0.59 electrons, and the two across it 0.60 each on average. These counts move charge from anions to cations, so they compare only between sites with like neighbours, and to about 0.03 electron. In our tests an imbalance of under 0.2 electron followed the gradient poorly. In a few test crystals an s electron was worth about +3.6 mm/s of shift, and a p electron −0.4.", "The remaining notes are on the crystal's structure and ground state.", "At its size, the gap in r²SCAN+rVV10 is typically 20 to 40% too narrow, by our tests, and can be under half the real one."]}, "run_times": {"this_property": ["r²SCAN+rVV10 single point with electric field gradients (7 atoms, 147 k-points): 29 s on 4 vCPUs (Intel Xeon).", "r²SCAN+rVV10 single point (7 atoms, 147 k-points): 36 s on 4 vCPUs (Intel Xeon).", "Together these used 4.3 vCPU-minutes."]}}